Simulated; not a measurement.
{"formula": "CeCu5Au", "space_group": "Pnma", "property": "altermagnetism and spin splitting", "method": {"name": "r²SCAN", "program": "dft", "known_error": "Its classing of a given order agreed with a second analysis for all 137 antiferromagnets in our tests, so it is as sure as the calculated order and structure."}, "notes": ["In the calculated order, spins are opposed in half of the Ce–Ce pairs at 4.84 Å and in all at 5.02 Å. The real crystal's pattern can be another.", "The values leave out spin–orbit coupling.", "The remaining notes are on the crystal's structure and ground state.", "r²SCAN leaves the 4f electron of trivalent Ce at the Fermi level, which can make an insulator a metal. A partly filled 4f shell has several states in r²SCAN, and a calculation can end in one that is up to 0.1 eV per atom above the lowest.", "r²SCAN can give a metal moments that are too large, or that the real one lacks, and can choose the wrong order."], "structure": {"cell": {"a": 8.202, "b": 5.019, "c": 10.337}, "sites": [["Ce", "4c", 0.2393, 0.25, 0.0641], ["Cu", "4c", 0.0881, 0.25, 0.5158], ["Cu", "4c", 0.185, 0.25, 0.7462], ["Cu", "4c", 0.4452, 0.25, 0.6083], ["Cu", "8d", 0.0655, 0.0003, 0.3131], ["Au", "4c", 0.3587, 0.25, 0.3631]], "relaxed_in": "r²SCAN", "starting_structure": "a measured one from the Crystallography Open Database"}, "values": {"is_altermagnet": false, "largest_spin_moment_within_a_sphere_μB": 0.87, "best_other_order_less_best_altermagnet_meV_per_magnetic_atom": -61}, "ground_state": {"method": "r²SCAN", "program": "dft", "energy_above_hull_meV_per_atom": 0, "magnetic_order": "antiferromagnetic"}, "notes_on_the_results": {"notes": ["It isn't an altermagnet, since a translation takes one spin's atoms to the other's, which makes the two spins' bands the same at every k-point. Of the orders that were searched, the best altermagnet lies 61 meV per Ce higher."]}}